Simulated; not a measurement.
{"formula": "Ag2TcCl6", "space_group": "R-3", "property": "refractive index and optical absorption", "method": {"name": "r²SCAN+rVV10 by independent particles, moved to HSE06's gap, without excitons, local fields, phonons or spin–orbit coupling", "program": "dft", "known_error": "We have no test on magnets, and in our tests on 54 other crystals with direct gaps over 1.2 eV, it missed the refractive index measured below the gap by 3% on average."}, "notes": ["In a magnet one shift for all transitions is crude, and those within an ion's own shell, which colour many such crystals, are missing. Its magnetic order, with its orbitals, has less symmetry than the given structure, and so adds to any difference between polarisations. Domains, or warmth, would average that part out. Local fields would lower the index and the absorption most for light polarised perpendicular to its layers. In our tests on four layered semiconductors, that index less the one within the layers was 0.2 to 0.6 too high, so a large birefringence may be half the real one, and a small one many times too small or of the wrong sign.", "The onsets share the error of HSE06's gap. In our one test on a magnet of a 4d or 5d metal HSE06's gap was about 2 eV wider than the measured one, and in 44 magnetic insulators of 3d metals it missed by 0.7 eV on average.", "The remaining notes are on the crystal's structure and ground state.", "Without a U, the gap in r²SCAN+rVV10 of a compound with moments on an open d shell can be several times too narrow.", "r²SCAN+rVV10 can choose the wrong magnetic order, or give one to a crystal that really has none."], "caution": "Some of these results are doubtful; see the notes after them.", "structure": {"cell": {"a": 6.478, "c": 16.683}, "sites": [["Ag", "6c", 0, 0, 0.231], ["Tc", "3a", 0, 0, 0], ["Cl", "18f", 0.0508, 0.3197, 0.0816]], "relaxed_in": "r²SCAN+rVV10", "starting_structure": "a calculated one, made by putting other elements into a structure from the Materials Project or the Crystallography Open Database and relaxing it with the learned potential PET-OMat"}, "values": {"refractive_index_at_long_wavelengths": 2.2, "electronic_permittivity": 4.84, "refractive_index_at_589_nm": 2.38, "refractive_index_at_589_nm_by_polarisation": {"across c": 2.4, "along c": 2.34}, "birefringence_at_long_wavelengths": 0.054, "birefringence_at_589_nm": 0.073, "abbe_number": null, "onset_of_direct_absorption_at_1_per_μm_eV": 2.71, "onset_above_band_gap_eV": 0.09, "onset_of_direct_absorption_at_10_per_μm_eV": 2.88, "direct_absorption_at_589_nm_per_μm": 0, "efficiency_of_an_ideal_solar_cell_0.5_μm_thick_by_direct_absorption_percent": 8.3}, "ground_state": {"method": "r²SCAN+rVV10", "program": "dft", "energy_above_hull_meV_per_atom": 0, "magnetic_order": "antiferromagnetic"}, "notes_on_the_results": {"notes": ["Every transition is moved up by 1.05 eV, which makes the least direct gap 2.69 eV, as in HSE06. The band gap in HSE06 is 2.62 eV, and without phonons nothing is absorbed between the two.", "The transition across r²SCAN+rVV10's least direct gap is forbidden or nearly so: its Kane energy 2|p|²/m is under 0.01 eV. The first transition at that point whose mean Kane energy is 1 eV or more lies 2.56 eV higher.", "The polarisations' onsets lie close together: their spread, from where one reaches 1 per μm to where all do, is 0.05 eV.", "Up to 10 eV, the mean ε₂, smoothed by 0.1 eV, has peaks of 4.4 at 3.2 eV, 4.0 at 6.1 eV and 3.1 at 7.5 eV.", "The mean index rises by 0.2431 from 656 to 486 nm, for an Abbe number of 5.7, which doesn't count, since the crystal absorbs at or near those wavelengths.", "Sunlight (AM1.5G) offers 4.8 mA/cm² above the band gap of 2.62 eV, of which a film 500 nm thick on a mirror, with no reflection at its front, absorbs 3.9 by direct transitions. With only the radiative loss of a perfect absorber with that gap, a film's efficiency would be 8.3%.", "The order of its spins splits polarisations that the given structure makes alike, so the spread of the onsets is unsure, and the birefringence may owe something to that order.", "The remaining notes are on the crystal's structure and ground state.", "The crystal's relaxation moved far from the starting structure.", "In its magnetic order, a distortion strains the crystal by up to 0.2% and shifts atoms by up to 0.01 Å, which is averaged out in the structure that is given."]}, "run_times": {"this_property": ["HSE06 single point with band energies (18 atoms, 18 k-points, bands at 8 k-points, spin-polarised): 87 s on 16 vCPUs (Intel Xeon).", "r²SCAN+rVV10 single point with independent-particle optics (18 atoms, 108 k-points, 181 bands, k·p interpolation between the k-points, spin-polarised): 81 s on 16 vCPUs (AMD EPYC).", "r²SCAN+rVV10 single point with independent-particle optics (18 atoms, 108 k-points, 1 k-point for the optics, 41 empty bands, spin-polarised): 49 s on 16 vCPUs (AMD EPYC).", "Together these used 58 vCPU-minutes."]}}